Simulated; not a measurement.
{"reaction": "P(OEt)3 → PH(OEt)2 + MeCHO", "what": "β-Hydride elimination from OEt in triethoxyphosphine, in the gas", "ligands": {"OEt": "ethoxo"}, "about": "Each species is calculated as one uncharged molecule in vacuum, in its lowest form found, whatever its form in a real solid, liquid or vapour. Molecules are chosen to fill series, and some have never been made.", "series": ["β-Hydride elimination from OEt in M(OEt)3, in the gas", "β-Hydride elimination from X in PX3, in the gas"], "method": {"program": "The DFT code, in Gaussian basis sets, with all electrons and scalar relativity (X2C).", "structures": "Shapes, conformers and spins were searched with the learned potential OrbMol-v2. The lowest few of each spin were then relaxed in PBE0-D3(BJ), which also gave the harmonic vibrations. That used x2c-TZVPPall on C and H, and the energies' basis on other atoms.", "energies": "Single points on those structures, each with a search for lower electronic states, in x2c-TZVPPall (quadruple zeta from K on) with added diffuse functions, and with no counterpoise correction. Open shells are unrestricted, and so is a singlet where that lowers it. Each species has the spin that is lowest in ωB97M-V, which is the main method. ωB97M(2) is a double hybrid.", "CCSD(T)": "On restricted Hartree–Fock orbitals, in x2c-TZVPPall, plus MP2's change on going to x2c-QZVPPall with added diffuse functions. Hf to Hg instead have cc-pwCVTZ-PP and cc-pwCVQZ-PP, with core potentials. The valence is correlated, with any shells just under it, and the rest is frozen. It isn't extrapolated to a complete basis.", "thermal_terms": "An ideal gas at 1 bar, of rigid rotors with PBE0-D3(BJ)'s unscaled harmonic vibrations. The entropy of modes under about 100 cm⁻¹ is damped by Grimme's formula. Only one conformer counts, so entropies and free energies of floppy molecules are rough. All the methods share these terms, and the spin–orbit shift.", "charges_and_bond_orders": "Intrinsic charges and spin populations come from the DFT code's own form of intrinsic atomic orbitals, and bond orders are Wiberg–Mayer indices in similar orbitals.", "spin_orbit_coupling": "Only degenerate radicals' first-order lowering is counted, from their PBE0 orbitals, or for a free atom from the DFT code's built-in PBE atom."}, "check_against_measurements": "This kind of step is unchecked, as the check had no such case. On 16 measured enthalpies of reductive elimination (of H2, CH4, SiH4 or a halogen, mostly from groups 13 and 14), ωB97M-V is off by a mean of 11 kJ/mol (3.7%), and passes the marks that were set beforehand.", "check_of_the_search": "Of 139 random reactions that were searched again, with 2.5 times the effort and other random starts, 0 of 263 species and 2 of 32 saddles came out over 4 kJ/mol lower. The largest fall in a barrier was 41 kJ/mol (13%). The reaction enthalpies moved by a mean of 0.1 kJ/mol (0.04%). That leaves out 1 whose repeat hadn't ended.", "products_less_reactants": {"enthalpy_at_298_K_kJ_per_mol": {"ωB97M-V": 136.9, "PBE0-D3(BJ)": 136.5, "r²SCAN-D4": 136.0, "ωB97M(2)": 135.2, "CCSD(T)": 135.3}, "agreement": "The 5 values agree on its sign. They span 2 kJ/mol, or 1% of ωB97M-V's.", "its_parts_kJ_per_mol": {"ωB97M-V electronic energy": 153.1, "spin–orbit shift": 0.0, "PBE0-D3(BJ) zero-point energy": -17.9, "heating to 298 K": 1.7}, "PBE0-D3(BJ)_entropy_at_298_K_J_per_mol_K": 181, "ωB97M-V_Gibbs_energy_at_1_bar_kJ_per_mol": {"298 K": 83, "500 K": 44, "700 K": 6}, "D3(BJ)_dispersion's_part_of_PBE0's_value_kJ_per_mol": 10.3}, "barrier": {"path": "One step, in the reactant's spin, in which a hydrogen moves from the ligand's β carbon to the centre, through a four-membered ring. No other mechanism was searched, and one may be faster.", "search": "It's the lowest found in 48 tries with the learned potential OrbMol-v2, refined in PBE0-D3(BJ). Only the potential's own saddle, which lies close by, was followed downhill to both sides.", "check_against_measurements": "This reaction counts as unchecked, as the check had too few cases like it. A check on 9 measured activation energies (of β-hydride elimination from alkyls of B, Al and Ga, and of the decay of SiH4, Si2H6 and GeH4) missed its marks, as only 5 gave a saddle in PBE0. With ωB97M-V added for such saddles, 9 of the same cases give one, and ωB97M-V is off by a mean of 10 kJ/mol (6.3%), and most on Si2H6, whose saddle lies under its products. Its changes between like molecules are 83% off, and too few are clear for a verdict.", "from_the_separate_reactants_to_the_saddle_without_tunnelling": {"enthalpy_at_298_K_kJ_per_mol": {"ωB97M-V": 259.9, "PBE0-D3(BJ)": 245.4, "r²SCAN-D4": 233.8, "ωB97M(2)": 262.1, "CCSD(T)": 265.7}, "agreement": "The 5 values agree on its sign. They span 32 kJ/mol, or 12% of ωB97M-V's.", "its_parts_kJ_per_mol": {"ωB97M-V electronic energy": 274.9, "spin–orbit shift": 0.0, "PBE0-D3(BJ) zero-point energy": -13.2, "heating to 298 K": -1.8}, "PBE0-D3(BJ)_entropy_at_298_K_J_per_mol_K": -16, "ωB97M-V_Gibbs_energy_at_1_bar_kJ_per_mol": {"298 K": 265, "500 K": 266, "700 K": 268}, "D3(BJ)_dispersion's_part_of_PBE0's_value_kJ_per_mol": -3.3}, "saddle_in_PBE0-D3(BJ)": {"imaginary_wavenumber_cm⁻¹": 394, "breaking": [{"bond": "C–H", "length_Å": 1.28, "order": 0.53}, {"bond": "P–O", "length_Å": 2.083, "order": 0.31}], "forming": [{"bond": "P–H", "length_Å": 1.708, "order": 0.31}], "moving_hydrogen's_intrinsic_charge_e": 0.01, "centre's_intrinsic_charge_e": 1.21, "atoms_Å": "P 0.000 0.000 0.000; C 2.957 0.434 -1.231; C 2.014 1.566 -0.915; O 0.644 1.147 -0.928; H 2.924 -0.317 -0.442; H 3.979 0.814 -1.293; H 2.707 -0.032 -2.186; H 2.060 2.346 -1.677; H 2.243 1.992 0.060; C -0.112 0.839 3.395; C 0.347 1.184 2.000; O 1.355 0.504 1.500; H -0.284 -0.234 3.479; H 0.688 1.105 4.091; H -1.016 1.382 3.676; H -0.679 0.877 1.299; H 0.333 2.272 1.794; C -2.457 2.132 -1.118; C -1.928 0.888 -1.794; O -1.395 -0.036 -0.850; H -3.211 1.875 -0.371; H -2.917 2.791 -1.856; H -1.652 2.681 -0.628; H -1.159 1.142 -2.525; H -2.732 0.356 -2.306"}}, "rates": {"method": "Transition-state theory for this one path, with no tunnelling or recrossing. It's capped where the step or its reverse would outrun the collisions of hard spheres 5 Å across. It's the forward rate alone, in the high-pressure limit, so a small molecule at a reactor's pressure can be far slower, and a surface far faster. The rates aren't checked against measurements, and an error of 10 kJ/mol changes one 8-fold at 300 °C. The methods share their entropies, whose error can be tenfold too, and isn't in the spread.", "200 °C": {"log10_of_the_rate_per_s": {"ωB97M-V": -16.4, "PBE0-D3(BJ)": -14.8, "r²SCAN-D4": -13.5, "ωB97M(2)": -16.6, "CCSD(T)": -17.0}, "spread_across_methods_in_powers_of_ten": 3.5, "in_ωB97M-V": {"set_by": "the saddle", "ΔH_kJ_per_mol": 259, "log10_of_the_prefactor_of_exp(−ΔH/RT)_per_s": 12.3}}, "300 °C": {"log10_of_the_rate_per_s": {"ωB97M-V": -11.2, "PBE0-D3(BJ)": -9.9, "r²SCAN-D4": -8.9, "ωB97M(2)": -11.5, "CCSD(T)": -11.8}, "spread_across_methods_in_powers_of_ten": 2.9, "in_ωB97M-V": {"set_by": "the saddle", "ΔH_kJ_per_mol": 259, "log10_of_the_prefactor_of_exp(−ΔH/RT)_per_s": 12.4}}, "400 °C": {"log10_of_the_rate_per_s": {"ωB97M-V": -7.6, "PBE0-D3(BJ)": -6.5, "r²SCAN-D4": -5.6, "ωB97M(2)": -7.8, "CCSD(T)": -8.1}, "spread_across_methods_in_powers_of_ten": 2.5, "in_ωB97M-V": {"set_by": "the saddle", "ΔH_kJ_per_mol": 259, "log10_of_the_prefactor_of_exp(−ΔH/RT)_per_s": 12.5}}}, "species": [{"species": "P(OEt)3", "name": "triethoxyphosphine", "formula": "C6H15O3P", "spin": "singlet", "starts_relaxed": {"by the learned potential": 48, "by DFT, until clearly higher": 3}, "in_PBE0-D3(BJ)": {"bonds_to_the_centre": [{"ligand": "OEt", "count": 1, "distances_Å": {"P–O": 1.609}, "bond_order": 0.87, "relaxed_force_constant_N_per_m": 453, "ligand's_intrinsic_charge_e": -0.4}, {"ligand": "OEt", "count": 1, "distances_Å": {"P–O": 1.628}, "bond_order": 0.81, "relaxed_force_constant_N_per_m": 429, "ligand's_intrinsic_charge_e": -0.42}, {"ligand": "OEt", "count": 1, "distances_Å": {"P–O": 1.642}, "bond_order": 0.8, "relaxed_force_constant_N_per_m": 389, "ligand's_intrinsic_charge_e": -0.43}], "angles_degrees": {"O–P–O": [96, 98, 104]}, "centre's_charge_e": {"intrinsic": 1.24, "Bader": 2.3}, "dipole_moment_D": 1.52, "highest_filled_level_eV": -6.83, "orbital_gap_eV": 6.71, "zero_point_energy_kJ_per_mol": 562.6, "entropy_at_298_K_J_per_mol_K": 482, "strongest_harmonic_infrared_bands_[cm⁻¹,km/mol]": [[738, 126], [794, 88], [959, 151], [1080, 264], [1094, 302]], "atoms_Å": "P 0.000 0.000 0.000; C 1.213 1.143 -3.532; C 0.929 1.404 -2.077; O 0.747 0.145 -1.418; H 2.099 0.518 -3.648; H 1.385 2.086 -4.055; H 0.372 0.636 -4.008; H 0.029 2.011 -1.951; H 1.759 1.928 -1.598; C 1.471 2.233 2.816; C 0.378 1.449 2.138; O 0.758 1.206 0.788; H 2.405 1.670 2.819; H 1.641 3.179 2.299; H 1.194 2.450 3.849; H 0.208 0.495 2.652; H -0.566 2.003 2.146; C -2.718 0.089 -2.152; C -2.542 0.022 -0.653; O -1.423 0.790 -0.224; H -2.821 1.124 -2.480; H -3.614 -0.458 -2.452; H -1.860 -0.351 -2.664; H -2.424 -1.019 -0.327; H -3.414 0.433 -0.141"}}, {"species": "PH(OEt)2", "name": "diethoxyphosphine", "formula": "C4H11O2P", "spin": "singlet", "starts_relaxed": {"by the learned potential": 32, "by DFT, until clearly higher": 3}, "in_PBE0-D3(BJ)": {"bonds_to_the_centre": [{"ligand": "H", "count": 1, "distances_Å": {"P–H": 1.431}, "bond_order": 0.92, "relaxed_force_constant_N_per_m": 304, "ligand's_intrinsic_charge_e": -0.07}, {"ligand": "OEt", "count": 1, "distances_Å": {"P–O": 1.626}, "bond_order": 0.85, "relaxed_force_constant_N_per_m": 433, "ligand's_intrinsic_charge_e": -0.39}, {"ligand": "OEt", "count": 1, "distances_Å": {"P–O": 1.639}, "bond_order": 0.83, "relaxed_force_constant_N_per_m": 420, "ligand's_intrinsic_charge_e": -0.41}], "angles_degrees": {"H–P–O": [92, 98], "O–P–O": [105]}, "centre's_charge_e": {"intrinsic": 0.87, "Bader": 2.07}, "dipole_moment_D": 1.57, "highest_filled_level_eV": -6.93, "orbital_gap_eV": 6.76, "zero_point_energy_kJ_per_mol": 399.0, "entropy_at_298_K_J_per_mol_K": 401, "strongest_harmonic_infrared_bands_[cm⁻¹,km/mol]": [[909, 120], [958, 95], [1096, 182], [1142, 128], [2302, 130]], "atoms_Å": "P 0.000 0.000 0.000; H -1.373 -0.310 0.258; C -1.283 2.073 -3.093; C -1.224 0.865 -2.195; O -0.235 1.081 -1.192; H -2.038 1.929 -3.867; H -0.320 2.239 -3.578; H -1.538 2.967 -2.522; H -2.189 0.686 -1.706; H -0.969 -0.034 -2.763; C 1.991 -1.422 -2.443; C 1.597 -1.801 -1.035; O 0.249 -1.434 -0.754; H 1.957 -0.340 -2.579; H 1.315 -1.883 -3.166; H 3.006 -1.764 -2.656; H 1.658 -2.881 -0.892; H 2.265 -1.326 -0.306"}}, {"species": "MeCHO", "name": "acetaldehyde", "formula": "C2H4O", "smiles": "CC=O", "spin": "singlet"}], "run_times": ["search over shapes, conformers and spins, with the learned potential OrbMol-v2, 3 runs (7 to 25 atoms): 18 to 111 s each on 4 vCPUs (AMD EPYC).", "PBE0-D3(BJ) relaxations and vibrations, in the DFT code, 2 runs (18 to 25 atoms): 132 to 251 s each on 8 vCPUs (AMD EPYC, Intel Xeon).", "single points in four functionals, with PBE0's charges and bond orders, in the DFT code, 3 runs (18 to 25 atoms): 92 to 207 s each on 8 vCPUs (AMD EPYC).", "PBE0-D3(BJ) relaxations and vibrations, in the DFT code (7 atoms): 23 s on 4 vCPUs (AMD EPYC).", "single points in four functionals, with PBE0's charges and bond orders, in the DFT code (7 atoms): 18 s on 4 vCPUs (AMD EPYC).", "CCSD(T) in a triple-zeta basis, and MP2 in a quadruple-zeta one, in the DFT code, 2 runs (25 atoms): 25 to 26 s each on one H100.", "CCSD(T) in a triple-zeta basis, and MP2 in a quadruple-zeta one, in the DFT code (18 atoms): 216 s on 16 vCPUs (AMD EPYC).", "CCSD(T) in a triple-zeta basis, and MP2 in a quadruple-zeta one, in the DFT code (7 atoms): 10 s on 4 vCPUs (AMD EPYC).", "search for the saddle point, with the learned potential OrbMol-v2 (25 atoms): 701 s on 4 vCPUs (AMD EPYC).", "PBE0-D3(BJ) saddle search and vibrations, in the DFT code (25 atoms): 190 s on 8 vCPUs (AMD EPYC)."]}